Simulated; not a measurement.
{"formula": "CaPd2F8", "space_group": "C2/m", "property": "a calculation that gave no result", "of": {"calculation": "a fit to the energies of spin orders", "settings": {"transition": "Néel"}}, "method": {"name": "a fit to the energies of spin orders, for the crystal as relaxed in r²SCAN", "program": "The DFT code for the ground state"}, "notes": ["The remaining notes are on the crystal's structure and ground state.", "r²SCAN can choose the wrong magnetic order, or give one to a crystal that really has none."], "caution": "The crystal's structure or ground state is in some doubt; see the notes after the results.", "structure": {"cell": {"a": 9.705, "b": 7.202, "c": 4.492, "beta": 93.79}, "sites": [["Ca", "2a", 0, 0, 0], ["Pd", "4i", 0.3821, 0, 0.7421], ["F", "4i", 0.1842, 0, 0.7299], ["F", "4i", 0.4102, 0, 0.2445], ["F", "8j", 0.1148, 0.2323, 0.2528]], "relaxed_in": "r²SCAN", "starting_structure": "a calculated one from the Alexandria database"}, "ground_state": {"method": "r²SCAN", "program": "dft", "energy_above_hull_meV_per_atom": 69, "magnetic_order": "antiferromagnetic"}, "notes_on_the_results": {"notes": ["The calculation in r²SCAN gave no ordering temperature. The couplings were to be fitted to the energies of collinear orders. 16 runs were made, in cells of up to 22 atoms, of which 11 are left out, for moments that changed their sizes or directions. The k-meshes have 32 to 36 points. That leaves too few to fix the couplings, so there are no values. Spins that turn over or change size with their order don't follow a Heisenberg model.", "The remaining notes are on the crystal's structure and ground state.", "Without a U, the gap in r²SCAN of a compound with moments on an open d shell can be several times too narrow."]}, "run_times": {"this_calculation": ["r²SCAN single point, 18 runs (spin-polarised): from 13 s (11 atoms, 72 k-points) to 27 s (22 atoms, 36 k-points) on 4 vCPUs (AMD EPYC), summing to 6.2 min.", "r²SCAN single point, 9 runs (22 atoms, spin-polarised): from 8 s to 15 s (both of those: 32 k-points) on 16 vCPUs (AMD EPYC), summing to 86 s.", "Together these used 48 vCPU-minutes."]}}